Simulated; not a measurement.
{"formula": "BaAg4Sb2", "space_group": "P4_2/mnm", "property": "orbital make-up of the electronic states", "method": {"name": "r²SCAN, with Löwdin's projections of the states", "program": "our DFT code", "known_error": "In our tests on 61 crystals, our DFT code and VASP agreed within 0.05 eV on a centre and 1 point on a share nine times in ten, but another choice of orbitals often changes a share by 10 to 60% of itself, and typically moves a centre by 0.1 eV, or by 0.3 for an early metal's d and 0.7 for a metal's p."}, "notes": ["Our DFT code projects the states on free atoms' orbitals, made orthogonal by Löwdin's method, and our own script averages over energy, so counts and shares are approximate.", "A shell's centre is the mean energy of the middle 80% of its filled states, over all its element's atoms, and its marks are the means around their 10% and 90% points. Its count includes its share of the bonds, so a formally empty shell has one too.", "Energies are from the Fermi level, and states are counted down to −12 eV, or −17 for Ba 5p, Sb 5s and Sb 5p. A shell may have gaps between its marks, so its centre is a mean and needn't be a level. Weight in a distant band can pull a mark far out, and the centre too.", "Densities of states are of both spins, and are converged to about 5%, except beside narrow peaks and in dips. Those at the Fermi level are averaged over about 0.1 eV, so beside a steep edge they take in its tail.", "The rest of the states lies in shells that aren't named, such as most elements' outer s, or in no orbital, as between the atoms. Most metals' empty p shells aren't projected on, so their neighbours' counts and shares take in part of that weight.", "The empty d shell of Ba is projected on for the shares, and not for the counts.", "The d shell of Ba is wide enough to take in part of the neighbours' states, so its weight at the Fermi level can be too high.", "These states are calculated without spin–orbit coupling, which would split Ba 5p and Sb 5p."], "values": {"filled_shells": {"Ba 5p": {"electrons_per_atom": 6.0, "centre_eV": -13.54, "lower_mark_eV": -13.7, "upper_mark_eV": -12.8}, "Ag 4d": {"electrons_per_atom": 9.9, "centre_eV": -4.82, "lower_mark_eV": -5.7, "upper_mark_eV": -3.8}, "Sb 5s": {"electrons_per_atom": 1.8, "centre_eV": -9.39, "lower_mark_eV": -10.2, "upper_mark_eV": -4.4}, "Sb 5p": {"electrons_per_atom": 4.3, "centre_eV": -2.54, "lower_mark_eV": -5.7, "upper_mark_eV": -0.6}}, "states_at_the_fermi_level_per_eV_per_atom": 0.22, "mean_states_per_eV_per_atom_in_ranges_from_the_fermi_level": {"−1.5 to 0 eV": 0.43, "−0.3 to 0 eV": 0.23, "0 to 0.3 eV": 0.21, "0 to 1.5 eV": 0.24}, "shares_at_the_fermi_level_percent": {"Sb 5p": 51, "Ag 4d": 12, "Ba 5d": 11, "Sb 5s": 4, "the rest": 22}, "states_at_the_fermi_level_per_eV_per_atom_of_its_element": {"Ba 5d": 0.16, "Ag 4d": 0.046, "Sb 5s": 0.029, "Sb 5p": 0.39}}, "structure": {"cell": {"a": 8.629, "c": 4.571}, "sites": [["Ba", "2a", 0, 0, 0], ["Ag", "8i", 0.1508, 0.5861, 0], ["Sb", "4f", 0.2815, 0.2815, 0]], "relaxed_in": "r²SCAN", "starting_structure": "a calculated one from the Alexandria database"}, "ground_state": {"method": "r²SCAN", "program": "our DFT code", "energy_above_hull_meV_per_atom": 46, "magnetic_order": "none"}, "notes_on_the_results": {"notes": ["Within 1.5 eV of the Fermi level the density of states, per eV and atom and averaged over about 0.1 eV, is highest (0.61) at −0.95 eV. It stays above half of that from −2.98 to −0.53 eV, which reaches beyond those 1.5 eV. Within 1.5 eV of the Fermi level it is lowest (0.19) at −0.35 eV.", "The remaining notes are on the crystal's structure and ground state.", "Another structure of this formula, one built by analogy with a form of SrAg₄Sb₂, in space group R-3m, lies 23 meV per atom below the crystal."]}, "run_times": {"this_property": ["Our DFT code, r²SCAN single point with density of states, 2 runs (14 atoms, 128 k-points, 960-point k-mesh for the density of states): 63 to 75 s each on 16 vCPUs (Intel Xeon).", "Of these, the runs added for the analysis of the shells (methods run: r²SCAN) used 17 vCPU-minutes.", "Of these, the runs added for the analysis of the Fermi level (methods run: r²SCAN) used 20 vCPU-minutes.", "A calculation may also rest on runs that weren't added for it."]}}